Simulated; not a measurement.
{"formula": "Ca2MgPd4Si3", "space_group": "P-4m2", "property": "Bader charges", "method": {"name": "r²SCAN, with Bader's analysis of the density", "program": "our DFT code", "known_error": "In our tests on over 100 crystals, our DFT code's and VASP's mean charges of an element differed by 0.01 e in the median, and by about 0.3 e at most, in perchlorates, where our DFT code's match a calculation with all the electrons."}, "notes": ["Sites are numbered by element in the order of the structure's list, and are given only where an element's atoms differ by 0.05 e or more.", "A Bader charge is not an oxidation state: in a salt it's usually smaller, and in an alloy it also counts how the atoms share the space.", "Our own script averages the atoms' charges, and gives any maximum of the density on a bond between two like atoms of a non-metal or metalloid to those atoms.", "Electrons between the atoms, as in an electride, count as an atom's unless the density has a maximum there."], "structure": {"cell": {"a": 4.207, "c": 10.225}, "sites": [["Ca", "2g", 0, 0.5, 0.2571], ["Mg", "1a", 0, 0, 0], ["Pd", "1c", 0.5, 0.5, 0.5], ["Pd", "1d", 0, 0, 0.5], ["Pd", "2g", 0, 0.5, 0.8567], ["Si", "1b", 0.5, 0.5, 0], ["Si", "2g", 0, 0.5, 0.6236]], "relaxed_in": "r²SCAN", "starting_structure": "a calculated one from the Alexandria database"}, "values": {"mean_charges_e": {"Ca": 1.43, "Mg": 1.54, "Pd": -1.17, "Si": 0.1}, "charges_of_unlike_sites_e": {"Pd1": -0.83, "Pd2": -0.84, "Pd3": -1.51, "Si1": -0.34, "Si2": 0.32}, "mean_basin_volumes_Å3": {"Ca": 13.5, "Mg": 6.1, "Pd": 23.7, "Si": 17.6}}, "ground_state": {"method": "r²SCAN", "program": "our DFT code", "energy_above_hull_meV_per_atom": 39, "magnetic_order": "none"}, "run_times": {"this_property": ["Our DFT code, r²SCAN single point with Bader charges (10 atoms, 486 k-points): 36 s on 4 vCPUs (AMD EPYC)."]}}